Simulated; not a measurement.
{"formula": "Lu2CdS4", "space_group": "Fd-3m", "property": "Bader charges", "method": {"name": "r²SCAN, with Bader's analysis of the density", "program": "our DFT code", "known_error": "In our tests on over 100 crystals, our DFT code's and VASP's mean charges of an element differed by 0.01 e in the median, and by about 0.3 e at most, in perchlorates, where our DFT code's match a calculation with all the electrons."}, "notes": ["A Bader charge is not an oxidation state: in a salt it's usually smaller, and in an alloy it also counts how the atoms share the space.", "Our own script averages the atoms' charges, and gives any maximum of the density on a bond between two like atoms of a non-metal or metalloid to those atoms.", "The remaining notes are on the crystal's structure and ground state.", "The gap in r²SCAN is typically 20 to 30% too narrow, by our tests."], "caution": "The crystal's structure or ground state is in some doubt; see the notes after the results.", "structure": {"origin_choice": 2, "cell": {"a": 11.061}, "sites": [["Lu", "16c", 0, 0, 0], ["Cd", "8b", 0.375, 0.375, 0.375], ["S", "32e", 0.2418, 0.2418, 0.2418]], "relaxed_in": "r²SCAN", "starting_structure": "a measured one from the Crystallography Open Database"}, "values": {"mean_charges_e": {"Lu": 2.01, "Cd": 1.01, "S": -1.26}, "mean_basin_volumes_Å3": {"Lu": 13.7, "Cd": 21.0, "S": 30.2}}, "ground_state": {"method": "r²SCAN", "program": "our DFT code", "energy_above_hull_meV_per_atom": 0, "magnetic_order": "none"}, "notes_on_the_results": {"notes": ["The remaining notes are on the crystal's structure and ground state.", "Learned potentials relaxed some other structures of this formula and put them higher, and DFT didn't calculate them, so one may still be lower."]}, "run_times": {"this_property": ["Our DFT code, r²SCAN single point with Bader charges (14 atoms, 5×5×5 k-mesh): 15 s on 4 vCPUs (AMD EPYC)."]}}